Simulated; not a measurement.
{"formula": "BaSr5Po6", "space_group": "C2/m", "property": "relaxed structure and formation energy", "method": {"name": "r²SCAN+rVV10", "program": "our DFT code", "known_error": "On compounds with a large volume per atom in our tests, it missed measured formation enthalpies by 0.06 eV per atom and volumes by 1.7% on average."}, "notes": ["A learned potential took the relaxation's first steps, and DFT finished it. No distortion of lower symmetry was looked for, except any that an order of spins or orbitals brings, so the crystal may be unstable against one.", "The values with spin–orbit coupling rest on a further run, with no atom moved. All the others leave it out. In our tests on six compounds, our DFT code and VASP differed by 0.01 eV per atom on average in the coupling's effect on the formation energy.", "The hull is built from a list of measured and predicted phases of these elements, in the same method. Most of those were relaxed by a learned potential and then loosely by DFT, which in a few left the potential's cell as it was.", "Without spin–orbit coupling, which lowers free atoms of Tl, Pb, Bi and Po, the cohesive energy is too high.", "The density takes Po's mass number as 209.", "A label such as Sr1 counts that element's sites, in the structure's order.", "Our list of phases has no other structure of this formula, so none was compared.", "Nearly all the compounds of Po from which the hull is built are copies of like elements' compounds, so a missing competing phase is likelier than usual.", "Polonium has no stable isotope, so this crystal is radioactive.", "Without spin–orbit coupling, the gap in r²SCAN+rVV10 of a compound of Pb, Bi or Po can be far wider than the real one, as it is in PbTe and Bi₂Te₃.", "With spin–orbit coupling a gap in r²SCAN+rVV10 is usually too narrow, so it needn't be nearer the real one than the gap without."], "structure": {"cell": {"a": 8.415, "b": 14.575, "c": 8.414, "beta": 109.49}, "sites": [["Ba", "2a", 0, 0, 0], ["Sr", "2d", 0, 0.5, 0.5], ["Sr", "4g", 0, 0.3327, 0], ["Sr", "4h", 0, 0.1649, 0.5], ["Po", "4i", 0.2562, 0, 0.7464], ["Po", "8j", 0.2447, 0.3298, 0.7455]], "relaxed_in": "r²SCAN+rVV10", "before_relaxation": {"source": "a guess, made by putting other elements into another crystal's structure, with its cell estimated from like compounds, by learned potentials and a fit to DFT's volumes", "space_group": "C2/m", "cell": {"a": 8.457, "b": 14.643, "c": 8.444, "beta": 109.53}, "sites": [["Ba", "2a", 0, 0, 0], ["Sr", "2d", 0, 0.5, 0.5], ["Sr", "4g", 0, 0.3322, 0], ["Sr", "4h", 0, 0.165, 0.5], ["Po", "4i", 0.2567, 0, 0.746], ["Po", "8j", 0.2441, 0.3296, 0.7452]]}}, "values": {"formation_energy_eV_per_atom": -1.775, "energy_above_hull_meV_per_atom": 6, "cohesive_energy_eV_per_atom": 3.99, "band_gap_eV": 1.87, "gap_is_direct": false, "least_direct_gap_eV": 2.35, "density_g_per_cm3": 6.25, "volume_Å3_per_atom": 40.53, "magnetic_order": "none", "formation_energy_with_spin_orbit_eV_per_atom": -1.668, "band_gap_with_spin_orbit_eV": 1.12, "least_direct_gap_with_spin_orbit_eV": 1.62, "dimensions_of_bonding": 3, "is_polar": false, "nearest_neighbours_Å": {"Sr–Po": 3.37, "Ba–Po": 3.5}, "neighbours": {"Ba": "6 Po (2 at 3.50 and 4 at 3.51 Å) [octahedron]", "Sr1": "6 Po (2 at 3.37 and 4 at 3.44 Å) [octahedron]", "Sr2": "6 Po at 3.43 Å [octahedron]", "Sr3": "6 Po (2 at 3.38, 2 at 3.43 and 2 at 3.44 Å) [octahedron]", "Po1": "5 Sr (1 at 3.37 and 4 at 3.43 Å) and 1 Ba at 3.50 Å", "Po2": "5 Sr (1 at 3.38, 2 at 3.43 and 2 at 3.44 Å) and 1 Ba at 3.51 Å"}, "lowest_mixture_of_other_formulas": [{"formula": "SrPo", "space_group": "Fm-3m", "share_of_atoms": 0.833, "formation_energy_eV_per_atom": -1.764}, {"formula": "BaPo", "space_group": "Fm-3m", "share_of_atoms": 0.167, "formation_energy_eV_per_atom": -1.865, "structure_is_by_analogy": true}], "energy_above_that_mixture_meV_per_atom": 6}, "notes_on_the_results": {"notes": ["The formation energy is relative to bcc Ba, fcc Sr (ferromagnetic in r²SCAN+rVV10, unlike the real metal; the moments lower that metal by about 8 meV per Sr atom) and simple cubic Po.", "The relaxed crystal is itself among the listed phases, one built by analogy with a form of BaSr₅Te₆.", "No moments survive from a start with parallel spins.", "The band gap is indirect, from Γ to the zone-boundary point k = (0.5, 0.5, −0.5). The least direct gap lies at Γ. Here k is in the reciprocal axes of the conventional cell."]}, "run_times": {"relaxation_and_ground_state": ["The learned potential PET-MAD, first guess at the structure, which DFT may not use (12 atoms): 16 s on 4 vCPUs (AMD EPYC).", "Our DFT code, r²SCAN+rVV10 single point, 2 runs (12 atoms): 32 s (18 k-points) and 2.3 min (3×3×3 k-mesh, spin-polarised) on 4 vCPUs (Intel Xeon).", "Our DFT code, r²SCAN+rVV10 relaxation, 2 runs (12 atoms): 59 s (100 k-points, 2 steps) and 2.1 min (3×3×3 k-mesh, 8 steps) on 16 vCPUs (Intel Xeon).", "Our DFT code, r²SCAN+rVV10 single point with band energies, 2 runs (12 atoms, 3×3×3 k-mesh): 32 s (bands at 72 k-points) and 42 s (bands at 75 k-points) on 16 vCPUs (Intel Xeon).", "Our DFT code, r²SCAN+rVV10+SOC single point with band energies, 2 runs (12 atoms, 18 k-points): 2.0 min (bands at 11 k-points) and 29 min (with a search for the band edges over many further k-points) on 16 vCPUs (Intel Xeon).", "Together these used 9.5 vCPU-hours."]}}